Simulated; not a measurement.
{"formula": "Mo2Co21B6", "space_group": "Fm-3m", "property": "relaxed structure and formation energy", "method": {"name": "r²SCAN", "program": "dft", "known_error": "On magnetic metals in our tests, it missed measured formation enthalpies by 0.08 eV per atom and volumes by 2% on average. Its competing phases and elements may have used one too. Put on one zero, their energies agreed within 0.13 meV per atom in nine of ten, but about one magnetic run in fifty ended in another state."}, "notes": ["A learned potential took the relaxation's first steps, and DFT finished it. No distortion of lower symmetry was looked for, except any that an order of spins or orbitals brings, so the crystal may be unstable against one.", "The hull is built from a list of measured and predicted phases of these elements, in the same method. Most of those were relaxed by a learned potential and then loosely by DFT, which in a few left the potential's cell as it was.", "In our tests the cohesive energies of 22 transition metals missed by 0.4 eV per atom on average, and a compound carries its elements' errors in proportion.", "The states at the Fermi level are averaged over about 0.1 eV.", "A label such as Co1 counts that element's sites, in the structure's order.", "The formation energy is relative to bcc Mo, ferromagnetic fcc Co (lower in r²SCAN than its usual form) and α-rhombohedral B.", "Our list of phases has no other structure of this formula, so none was compared.", "r²SCAN puts the magnetic metals Cr, Fe and Co too low in energy beside many of their compounds, so one that has been made can seem unstable, most of all where that element is among its competing phases. In our tests, the formation energies of CoSb, Co₂P, Zr₂Co, HfCo₂, FeGe, FeSi and Cr₃Si lay about 0.1 to 0.2 eV per atom above measured ones, but those of Pt's alloys with Cr or Fe (CrPt₃, FePt, FePt₃ and Fe₃Pt) lay about as far below.", "r²SCAN can give a metal moments that are too large, or that the real one lacks, and can choose the wrong order."], "structure": {"cell": {"a": 10.407}, "sites": [["Mo", "8c", 0.25, 0.25, 0.25], ["Co", "4a", 0, 0, 0], ["Co", "32f", 0.3819, 0.3819, 0.3819], ["Co", "48h", 0, 0.1712, 0.1712], ["B", "24e", 0.2749, 0, 0]], "relaxed_in": "r²SCAN", "before_relaxation": {"source": "a calculated one from the Materials Project", "space_group": "Fm-3m", "cell": {"a": 10.406}, "sites": [["Mo", "8c", 0.25, 0.25, 0.25], ["Co", "4a", 0, 0, 0], ["Co", "32f", 0.382, 0.382, 0.382], ["Co", "48h", 0, 0.1712, 0.1712], ["B", "24e", 0.2749, 0, 0]]}}, "values": {"formation_energy_eV_per_atom": -0.127, "energy_above_hull_meV_per_atom": 31, "cohesive_energy_eV_per_atom": 5.22, "band_gap_eV": 0.0, "states_at_fermi_level_per_eV_per_atom": 0.76, "unenhanced_sommerfeld_coefficient_mJ_per_K2_per_mol_of_atoms": 1.79, "density_g_per_cm3": 8.81, "volume_Å3_per_atom": 9.72, "magnetic_order": "ferromagnetic", "kind_of_order_is_decided_in_this_method": true, "net_moment_μB_per_formula_unit": 24.95, "dimensions_of_bonding": 3, "is_polar": false, "nearest_neighbours_Å": {"Co–B": 2.06, "Co–Co": 2.32, "Mo–Co": 2.38}, "neighbours": {"Mo": "16 Co (4 at 2.38 and 12 at 2.85 Å)", "Co1": "12 Co at 2.52 Å", "Co2": "3 B at 2.06 Å, 1 Mo at 2.38 Å and 9 Co (3 at 2.46 and 6 at 2.57 Å)", "Co3": "2 B at 2.08 Å (152° apart), 10 Co (1 at 2.32, 5 at 2.52 and 4 at 2.57 Å) and 2 Mo at 2.85 Å", "B": "8 Co (4 at 2.06 and 4 at 2.08 Å) [BCo₈ square antiprism]"}, "lowest_mixture_of_other_formulas": [{"formula": "Co", "share_of_atoms": 0.552}, {"formula": "CoB", "space_group": "Pnma", "share_of_atoms": 0.276, "formation_energy_eV_per_atom": -0.287, "structure_is_from": "the Materials Project"}, {"formula": "Mo2CoB2", "space_group": "Immm", "share_of_atoms": 0.172, "formation_energy_eV_per_atom": -0.461, "structure_is_from": "the Materials Project"}], "energy_above_that_mixture_meV_per_atom": 31}, "notes_on_the_results": {"notes": ["The relaxed crystal is itself among the listed phases, one from the Materials Project, and the Materials Project or the COD lists a sample in its space group."]}, "run_times": {"relaxation_and_ground_state": ["The learned potential PET-OMat, first guess at the structure, which DFT may not use (29 atoms): 6 s on 4 vCPUs (AMD EPYC).", "r²SCAN single point, 6 runs (29 atoms): from 11 s (6×6×6 k-mesh, light settings) to 73 s (7×7×7 k-mesh, spin-polarised) on 4 vCPUs, summing to 3.7 min.", "r²SCAN single point (29 atoms, 6×6×6 k-mesh, spin-polarised, light settings): 9 s on 16 vCPUs (AMD EPYC).", "r²SCAN relaxation, 2 runs (29 atoms, 5×5×5 k-mesh, spin-polarised): 19 s (5 steps) and 38 s (6 steps) on 16 vCPUs.", "r²SCAN relaxation (29 atoms, 5×5×5 k-mesh, spin-polarised, 6 steps): 8.1 min on 4 vCPUs (AMD EPYC 7571).", "r²SCAN single point, with its SCF unconverged, 2 runs (29 atoms, 6×6×6 k-mesh, spin-polarised, light settings): 7.9 to 18 min each on 4 vCPUs (Intel Xeon 6975P-C).", "r²SCAN single point, 2 runs (29 atoms, 6×6×6 k-mesh, spin-polarised, light settings): 53 s to 6.1 min each on one H100 GPU.", "r²SCAN single point (29 atoms, 6×6×6 k-mesh, spin-polarised, light settings): 5.0 min on 32 vCPUs (Intel Xeon).", "r²SCAN single point, 4 runs (spin-polarised, light settings): from 34 s to 3.2 min (both of those: 29 atoms, 6×6×6 k-mesh) on 16 vCPUs (AMD EPYC), summing to 6.4 min.", "r²SCAN single point with band energies (29 atoms, 7×7×7 k-mesh, bands at 47 k-points, spin-polarised): 33 s on 16 vCPUs (AMD EPYC).", "Together these used 7.4 vCPU-hours and 7.0 min of an H100."]}}